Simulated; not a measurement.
{"formula": "Ti6NbZn5", "space_group": "Cmmm", "property": "Bader charges", "method": {"name": "r²SCAN, with Bader's analysis of the density", "program": "our DFT code", "known_error": "In our tests on over 100 crystals, our DFT code's and VASP's mean charges of an element differed by 0.01 e in the median, and by about 0.3 e at most, in perchlorates, where our DFT code's match a calculation with all the electrons."}, "notes": ["A Bader charge is not an oxidation state: in a salt it's usually smaller, and in an alloy it also counts how the atoms share the space.", "Our own script averages the atoms' charges, and gives any maximum of the density on a bond between two like atoms of a non-metal or metalloid to those atoms.", "Electrons between the atoms, as in an electride, count as an atom's unless the density has a maximum there."], "caution": "The crystal's structure or ground state is in some doubt; see the notes after the results.", "structure": {"cell": {"a": 4.478, "b": 13.419, "c": 6.272}, "sites": [["Ti", "4k", 0, 0, 0.2522], ["Ti", "8n", 0, 0.3329, 0.2478], ["Nb", "2b", 0.5, 0, 0], ["Zn", "2c", 0.5, 0, 0.5], ["Zn", "4i", 0, 0.1616, 0], ["Zn", "4j", 0, 0.1675, 0.5]], "relaxed_in": "r²SCAN", "starting_structure": "a calculated one from the Alexandria database"}, "values": {"mean_charges_e": {"Ti": 1.07, "Nb": -0.85, "Zn": -1.12}, "mean_basin_volumes_Å3": {"Ti": 12.0, "Nb": 21.4, "Zn": 19.0}}, "ground_state": {"method": "r²SCAN", "program": "our DFT code", "energy_above_hull_meV_per_atom": 34, "magnetic_order": "antiferromagnetic", "kind_of_order_is_decided_in_this_method": false}, "notes_on_the_results": {"notes": ["The remaining notes are on the crystal's structure and ground state.", "The magnetic order is undecided, since the lowest states are too close to rank with confidence. DFT often gives a metal weak moments that the real one lacks, so this one's may not be real."]}, "run_times": {"this_property": ["Our DFT code, r²SCAN single point with Bader charges (24 atoms, 288 k-points, spin-polarised): 1.9 min on 16 vCPUs (AMD EPYC)."]}}